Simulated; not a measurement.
{"formula": "MgSnN2", "space_group": "Pna2_1", "property": "orbital make-up of the electronic states", "method": {"name": "r²SCAN, with Löwdin's projections of the states", "program": "our DFT code", "known_error": "In our tests on 61 crystals, our DFT code and VASP agreed within 0.05 eV on a centre and 1 point on a share nine times in ten, but another choice of orbitals often changes a share by 10 to 60% of itself, and typically moves a centre by 0.1 eV, or by 0.3 for an early metal's d and 0.7 for a metal's p."}, "notes": ["Our DFT code projects the states on free atoms' orbitals, made orthogonal by Löwdin's method, and our own script averages over energy, so counts and shares are approximate.", "A shell's centre is the mean energy of the middle 80% of its filled states, over all its element's atoms, and its marks are the means around their 10% and 90% points. Its count includes its share of the bonds, so a formally empty shell has one too.", "What a shell has below the lowest energy that is counted, as in the 2s bands of N, O and F, is left out, so its count can be short.", "Energies are from the valence-band top, and states are counted down to −12 eV, or −17 for Sn 5s. A shell may have gaps between its marks, so its centre is a mean and needn't be a level. Weight in a distant band can pull a mark far out, and the centre too.", "The shares of the highest filled and the lowest empty state are means over any states that are degenerate with them. Those within 0.3 eV can differ, since a flatter band nearby can outweigh that state.", "These states are calculated without spin–orbit coupling, which would split Sn 5p.", "The remaining notes are on the crystal's structure and ground state.", "The gap in r²SCAN is typically 20 to 30% too narrow, by our tests."], "caution": "Some of these results are doubtful; see the notes after them.", "values": {"filled_shells": {"Sn 5s": {"electrons_per_atom": 1.0, "centre_eV": -7.99, "lower_mark_eV": -14.7, "upper_mark_eV": -4.5}, "Sn 5p": {"electrons_per_atom": 1.2, "centre_eV": -3.04, "lower_mark_eV": -5.0, "upper_mark_eV": -1.4}, "N 2p": {"electrons_per_atom": 4.6, "centre_eV": -1.95, "lower_mark_eV": -4.9, "upper_mark_eV": -0.5}}, "shares_within_0.3_eV_of_the_valence_band_top_percent": {"N 2p": 96, "Sn 5p": 1, "the rest": 3}, "shares_within_0.3_eV_of_the_conduction_band_bottom_percent": {"N 2p": 21, "Sn 5s": 20, "Sn 5p": 1, "the rest": 58}, "shares_of_the_highest_filled_state_percent": {"N 2p": 97, "the rest": 3}, "shares_of_the_lowest_empty_state_percent": {"Sn 5s": 21, "N 2p": 14, "the rest": 65}}, "structure": {"cell": {"a": 5.913, "b": 6.878, "c": 5.477}, "sites": [["Mg", "4a", 0.0831, 0.1245, 0], ["Sn", "4a", 0.0834, 0.6257, 0.0029], ["N", "4a", 0.0788, 0.622, 0.3821], ["N", "4a", 0.0852, 0.1276, 0.3844]], "relaxed_in": "r²SCAN", "starting_structure": "a calculated one from the Materials Project"}, "ground_state": {"method": "r²SCAN", "program": "our DFT code", "energy_above_hull_meV_per_atom": 0, "magnetic_order": "none"}, "notes_on_the_results": {"notes": ["The rest of the states lies in shells that aren't named, such as most elements' outer s, or in no orbital, as between the atoms. At the conduction-band bottom it is so large that the named shells are a poor description. Most metals' empty p shells aren't projected on, so their neighbours' counts and shares take in part of that weight."]}, "run_times": {"this_property": ["Our DFT code, r²SCAN single point with density of states (16 atoms, 100 k-points, 800-point k-mesh for the density of states): 54 s on 16 vCPUs (Intel Xeon)."]}}